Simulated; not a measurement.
{"series": "Reduction of Ru(IV) with 1 × fluoride, at a net charge of q, to Ru(III), with no proton", "what_changes": "the net charge q, by protons", "about": "These values are gathered from the members' own records, and the series may have further members that aren't given here. A pair of members is compared in the methods that have both. The methods disagree on it if two put it in opposite orders, each by more than any stated margin, and it's otherwise too close to tell if one is within that margin. Signs are counted likewise. A percentage is null where the mean size is within the margin. Agreement between methods doesn't show that they're right.", "quantities": [{"quantity": "standard potential against the hydrogen electrode, in V, with 12 outer waters", "methods_and_checks": ["Single points in def2-TZVPD and SMD water, with any CCSD(T) in a local approximation (DLPNO) and near its basis limit, on B3LYP-D4's structures and vibrations of the lowest forms that a learned potential proposed, at 25 °C. Any CCSD(T) has ωB97M-V's outer waters. All methods share their arrangements, which scatter by about 6 kJ/mol a solute, so small differences between members may be chance. Against 76 potentials that were measured, or follow from measured constants, ωB97M-V's values with 12 outer waters were 0.20 V off on average (34% of their mean size), with a mean error of +0.12. The other methods' average misses were: PBE0-D3(BJ) 0.19, r²SCAN-D4 0.31, CCSD(T) 0.08 (on 12). Between like-charged cases that differ only in the ion or the ligand, the 104 changes were off by 35% of their measured mean size, and 96% of the 83 of 0.2 V or more had the right sign. Within one oxidation state, the 46 changes were off by 14% of their measured mean size, and 100% of the 35 of 0.2 V or more had the right sign. The check of ωB97M-V, whose marks were 0.3 V, 50% and 85%, was passed."], "members": [{"member": "q = +3", "note": "[RuF(H₂O)₅]³⁺ + e⁻ ⇌ [RuF(H₂O)₅]²⁺.", "ωB97M-V": 1.61, "PBE0-D3(BJ)": 1.21, "r²SCAN-D4": 0.74}, {"member": "q = +2", "note": "[RuF(OH)(H₂O)₄]²⁺ + e⁻ ⇌ [RuF(OH)(H₂O)₄]⁺.", "ωB97M-V": 1.22, "PBE0-D3(BJ)": 1.0, "r²SCAN-D4": 0.57}, {"member": "q = +1", "note": "[RuF(OH)₂(H₂O)₃]⁺ + e⁻ ⇌ [RuF(OH)₂(H₂O)₃].", "ωB97M-V": 1.02, "PBE0-D3(BJ)": 0.7, "r²SCAN-D4": 0.33}, {"member": "q = 0", "note": "[RuF(OH)₃(H₂O)₂] + e⁻ ⇌ [RuF(OH)₃(H₂O)₂]⁻.", "ωB97M-V": 0.49, "PBE0-D3(BJ)": 0.27, "r²SCAN-D4": -0.1}, {"member": "q = −1", "note": "[RuF(OH)₄(H₂O)]⁻ + e⁻ ⇌ [RuF(OH)₄(H₂O)]²⁻. Its record lists a doubt.", "ωB97M-V": 0.15, "PBE0-D3(BJ)": -0.1, "r²SCAN-D4": -0.52}], "agreement": {"margin": 0.05, "all methods": {"on_each_member's_sign": {"agree": 3, "disagree": 2}, "on_each_pair's_order": {"agree": 10, "disagree": 0}}, "PBE0-D3(BJ) against ωB97M-V": {"on_each_member's_sign": {"agree": 4, "disagree": 1}, "on_each_pair's_order": {"agree": 10, "disagree": 0}, "mean_difference": -0.282, "mean_absolute_difference_as_percent_of_the_mean_size": 31.4, "mean_absolute_difference_in_changes_between_members_as_percent_of_their_mean_size": 12.6}, "r²SCAN-D4 against ωB97M-V": {"on_each_member's_sign": {"agree": 3, "disagree": 2}, "on_each_pair's_order": {"agree": 10, "disagree": 0}, "mean_difference": -0.694, "mean_absolute_difference_as_percent_of_the_mean_size": 77.3, "mean_absolute_difference_in_changes_between_members_as_percent_of_their_mean_size": 16.4}}}, {"quantity": "standard potential against the hydrogen electrode, in V, with no outer waters", "methods_and_checks": ["Single points in def2-TZVPD and SMD water, with any CCSD(T) in a local approximation (DLPNO) and near its basis limit, on B3LYP-D4's structures and vibrations of the lowest forms that a learned potential proposed, at 25 °C. Each species' form was chosen by ωB97M-V, allowing for outer waters, and so needn't be its lowest without them, or in another method. Against 76 potentials that were measured, or follow from measured constants, ωB97M-V's values with no outer waters were 0.47 V off on average (83% of their mean size), with a mean error of +0.43. The other methods' average misses were: PBE0-D3(BJ) 0.36, r²SCAN-D4 0.27, LC-ωPBE-D3(BJ) 0.44, CCSD(T) 0.29 (on 12). Between like-charged cases that differ only in the ion or the ligand, the 104 changes were off by 29% of their measured mean size, and 99% of the 83 of 0.2 V or more had the right sign. Within one oxidation state, the 46 changes were off by 18% of their measured mean size, and 100% of the 35 of 0.2 V or more had the right sign. The check of ωB97M-V, whose marks were 0.3 V, 50% and 85%, was missed."], "members": [{"member": "q = +3", "note": "[RuF(H₂O)₅]³⁺ + e⁻ ⇌ [RuF(H₂O)₅]²⁺.", "ωB97M-V": 2.71, "PBE0-D3(BJ)": 2.26, "r²SCAN-D4": 1.86, "LC-ωPBE-D3(BJ)": 2.42}, {"member": "q = +2", "note": "[RuF(OH)(H₂O)₄]²⁺ + e⁻ ⇌ [RuF(OH)(H₂O)₄]⁺.", "ωB97M-V": 1.78, "PBE0-D3(BJ)": 1.34, "r²SCAN-D4": 0.96, "LC-ωPBE-D3(BJ)": 1.5}, {"member": "q = +1", "note": "[RuF(OH)₂(H₂O)₃]⁺ + e⁻ ⇌ [RuF(OH)₂(H₂O)₃].", "ωB97M-V": 1.0, "PBE0-D3(BJ)": 0.52, "r²SCAN-D4": 0.15, "LC-ωPBE-D3(BJ)": 0.73}, {"member": "q = 0", "note": "[RuF(OH)₃(H₂O)₂] + e⁻ ⇌ [RuF(OH)₃(H₂O)₂]⁻.", "ωB97M-V": 0.17, "PBE0-D3(BJ)": -0.3, "r²SCAN-D4": -0.67, "LC-ωPBE-D3(BJ)": -0.1}, {"member": "q = −1", "note": "[RuF(OH)₄(H₂O)]⁻ + e⁻ ⇌ [RuF(OH)₄(H₂O)]²⁻. Its record lists a doubt.", "ωB97M-V": -0.22, "PBE0-D3(BJ)": -0.71, "r²SCAN-D4": -1.07, "LC-ωPBE-D3(BJ)": -0.5}], "agreement": {"margin": 0.05, "all methods": {"on_each_member's_sign": {"agree": 4, "disagree": 1}, "on_each_pair's_order": {"agree": 10, "disagree": 0}}, "PBE0-D3(BJ) against ωB97M-V": {"on_each_member's_sign": {"agree": 4, "disagree": 1}, "on_each_pair's_order": {"agree": 10, "disagree": 0}, "mean_difference": -0.466, "mean_absolute_difference_as_percent_of_the_mean_size": 39.6, "mean_absolute_difference_in_changes_between_members_as_percent_of_their_mean_size": 1.7}, "r²SCAN-D4 against ωB97M-V": {"on_each_member's_sign": {"agree": 4, "disagree": 1}, "on_each_pair's_order": {"agree": 10, "disagree": 0}, "mean_difference": -0.842, "mean_absolute_difference_as_percent_of_the_mean_size": 71.6, "mean_absolute_difference_in_changes_between_members_as_percent_of_their_mean_size": 0.9}, "LC-ωPBE-D3(BJ) against ωB97M-V": {"on_each_member's_sign": {"agree": 4, "disagree": 1}, "on_each_pair's_order": {"agree": 10, "disagree": 0}, "mean_difference": -0.278, "mean_absolute_difference_as_percent_of_the_mean_size": 23.6, "mean_absolute_difference_in_changes_between_members_as_percent_of_their_mean_size": 0.7}}}]}